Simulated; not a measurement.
{"formula": "TiGeF6", "space_group": "Fm-3m", "property": "Bader charges", "method": {"name": "r²SCAN+U (U = 1.4 eV on Ti), with Bader's analysis of the density", "program": "our DFT code", "known_error": "In our tests on over 100 crystals, our DFT code's and VASP's mean charges of an element differed by 0.01 e in the median, and by about 0.3 e at most, in perchlorates, where our DFT code's match a calculation with all the electrons."}, "notes": ["A Bader charge is not an oxidation state: in a salt it's usually smaller, and in an alloy it also counts how the atoms share the space.", "Our own script averages the atoms' charges, and gives any maximum of the density on a bond between two like atoms of a non-metal or metalloid to those atoms.", "The remaining notes are on the crystal's structure and ground state.", "In our tests on five chlorides and bromides, the gap in r²SCAN with a U was up to 1.5 eV too narrow. We have tested no fluoride, whose gap may be several eV too narrow."], "values": {"mean_charges_e": {"Ti": 2.59, "Ge": 1.67, "F": -0.71}, "mean_basin_volumes_Å3": {"Ti": 6.5, "Ge": 14.2, "F": 16.4}}, "structure": {"cell": {"a": 8.2}, "sites": [["Ti", "4a", 0, 0, 0], ["Ge", "4b", 0.5, 0.5, 0.5], ["F", "24e", 0.229, 0, 0]], "relaxed_in": "r²SCAN+U (U = 1.4 eV on Ti)", "starting_structure": "a calculated one from the Alexandria database"}, "ground_state": {"method": "r²SCAN+U", "program": "our DFT code", "energy_above_hull_meV_per_atom": 61, "magnetic_order": "none"}, "notes_on_the_results": {"notes": ["The basins leave out 14% of the cell, where the density is under 0.001 electrons per bohr³."]}, "run_times": {"this_property": ["Our DFT code, r²SCAN+U single point with Bader charges (8 atoms, 7×7×7 k-mesh): 8 s on 4 vCPUs (AMD EPYC)."]}}